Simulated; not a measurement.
{"formula": "Sr3UO6", "space_group": "P2_1/c", "property": "large polarons", "method": {"name": "r²SCAN, by Fröhlich's model and Feynman's solution of it, from the band masses, the Born charges and the vibrations at Γ", "program": "dft", "known_error": "In our tests on six simple semiconductors and halides, the electrons' coupling lay within 20% of the value that follows from measurements in five (listed by Devreese, arXiv:cond-mat/0004497) and was half of it in CuCl (whose measured phonon we took from memory), and holes, edges of d or f bands and compounds of Pb, Bi or Po weren't tested."}, "notes": ["Spin–orbit coupling is left out. Where an edge is made of the levels of U, other than s levels, it can change that carrier's mass severalfold, and the other values change with the mass.", "Masses are in electron masses, at the polar phonons' energy from each band edge, and α is the Fröhlich coupling. The model leaves out short-range forces, which can trap a carrier whatever its α.", "Here k is in the reciprocal vectors of the cell that is given.", "The remaining notes are on the crystal's structure and ground state.", "A real form can lie above another if it is made at high pressure or temperature. DFT can also misrank two forms, as r²SCAN puts rutile above anatase, and hcp Co above bcc.", "Where empty 5f levels set the gap, that in r²SCAN can be far narrower than a hybrid functional's, and we haven't tested it against measurement.", "With spin–orbit coupling a gap in r²SCAN is usually too narrow, so it needn't be nearer the real one than the gap without."], "caution": "Some of these results are doubtful; see the notes after them.", "values": {"electron_frohlich_coupling": null, "electron_polaron_binding_meV": null, "electron_polaron_mass_m_e": null, "hole_frohlich_coupling": 5.22, "hole_polaron_binding_meV": 279, "hole_polaron_mass_m_e": null, "mean_longitudinal_polar_phonon_meV": 50}, "structure": {"cell": {"a": 6.007, "b": 6.238, "c": 10.477, "beta": 124.59}, "sites": [["Sr", "2a", 0, 0, 0], ["Sr", "4e", 0.2288, 0.0508, 0.744], ["U", "2d", 0.5, 0, 0.5], ["O", "4e", 0.1671, 0.1768, 0.4487], ["O", "4e", 0.2505, 0.7264, 0.4243], ["O", "4e", 0.3935, 0.061, 0.2749]], "relaxed_in": "r²SCAN", "starting_structure": "a measured one from the Crystallography Open Database"}, "ground_state": {"method": "r²SCAN", "program": "dft", "energy_above_hull_meV_per_atom": 6, "magnetic_order": "none"}, "notes_on_the_results": {"notes": ["ε∞ is 3.74 and ε₀ is 15.0, and 1/ε∞ − 1/ε₀, as a mean over directions, is 0.200. The longitudinal polar modes that screen most lie between 20 and 81 meV. One mean stands for them only roughly.", "Electrons, at the zone-boundary point k = (0.5, 0, 0): their bands are flat in some direction, so they have no mass, and the model doesn't apply.", "Holes, at Γ: the conductivity mass is 2.1, and α uses ⟨√m⟩² = 2.2. Summed over the polar modes, α is 5.22, and with a mean phonon of 49 meV the length √(ħ/2mω) is 5.9 Å. The polaron is bound by 279 meV, and its mass is 11. With the band's anisotropy, the coupling is taken to add to the polaron's mass as α = 5.62 would in a round band. By direction and band, the masses run from about 1.4 to 4.4 or more, so one mass stands for them only roughly. The polaron's mass counts as no value, since at so strong a coupling it rises steeply with any error in α, and the carrier may trap itself. Another valley at a point near k = (0.5, 0.5, −0.5), 0.06 eV further from the gap, is left out.", "The remaining notes are on the crystal's structure and ground state.", "The crystal lies 6 meV per atom above another structure of this formula, one built by analogy with a form of Ca₃UO₆, in space group R-3."]}, "run_times": {"this_property": ["r²SCAN DFPT Γ-point phonons, permittivity and Born charges with their ground state (20 atoms, 60 k-points, 96-point k-mesh for the field's response in a reduced basis): 9.0 min on 16 vCPUs (AMD EPYC).", "r²SCAN single point with band energies, 2 runs (20 atoms, 36 k-points, bands at 105 k-points): 18 to 28 s each on 16 vCPUs.", "r²SCAN single point with band energies, 3 runs (20 atoms, 36 k-points, bands at 16 k-points): 22 to 25 s each on 4 vCPUs (Intel Xeon), summing to 70 s.", "Together these used 2.7 vCPU-hours."]}}